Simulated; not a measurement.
{"formula": "BaRh2Ga", "space_group": "R-3m", "property": "plasma frequency and Fermi velocity", "method": {"name": "r²SCAN", "program": "The DFT code and BoltzTraP2 26.3.1", "known_error": "In our tests on 28 metals, its plasma frequencies missed the measured ones by 13% in the median and were mostly too high, most of all in the magnets Fe and FeSn, at 1.7 and 2.6 times the measured."}, "notes": ["BoltzTraP2 interpolated the bands from 264 irreducible k-points. The sums over the Fermi surface are at 300 K, without spin–orbit coupling. The plasma frequency is Drude's, unscreened. All electrons are taken to have one mean free path λ, which isn't calculated. Correlations that make electrons heavier are left out."], "structure": {"cell": {"a": 4.437, "c": 16.732}, "sites": [["Ba", "3a", 0, 0, 0], ["Rh", "6c", 0, 0, 0.1791], ["Ga", "3b", 0, 0, 0.5]], "relaxed_in": "r²SCAN", "starting_structure": "a calculated one from the Alexandria database"}, "values": {"plasma_frequency_eV": 3.78, "rms_fermi_velocity_1e5_m_per_s": 4.05, "resistivity_times_mean_free_path_1e-16_ohm_m2": 16.6, "lowest_plasma_frequency_eV": 1.7, "highest_plasma_frequency_eV": 4.47, "resistivity_times_mean_free_path_along_best_axis_1e-16_ohm_m2": 12.0, "resistivity_times_mean_free_path_along_worst_axis_1e-16_ohm_m2": 69.1}, "ground_state": {"method": "r²SCAN", "program": "dft", "energy_above_hull_meV_per_atom": 48, "magnetic_order": "none"}, "notes_on_the_results": {"notes": ["The plasma frequency is 4.47 eV in the ab plane and 1.70 along c, with a root mean square of 3.78. On their own k-mesh, these sums have 0.79 states per eV and atom at the Fermi level.", "The resistivity times λ is 12.0 × 10⁻¹⁶ Ω m² in the ab plane and 69.1 along c, with a harmonic mean of 16.6."]}, "run_times": {"this_property": ["r²SCAN single point with band energies, 3 runs (4 atoms, 675 k-points): from 12 s (bands at 98 k-points) to 20 s (bands at 320 k-points) on 4 vCPUs (AMD EPYC), summing to 50 s.", "BoltzTraP2, band interpolation and Boltzmann transport, 2 runs (4 atoms, 3 bands): 4 s (98 irreducible k-points) and 5 s (264 irreducible k-points) on 4 vCPUs (AMD EPYC).", "Together these used 3.9 vCPU-minutes."]}}